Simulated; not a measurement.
{"formula": "Cs2TcOBr5", "space_group": "I4mm", "property": "relaxed structure and formation energy", "method": {"name": "r²SCAN+rVV10", "program": "dft"}, "notes": ["A learned potential took the relaxation's first steps, and DFT finished it. No distortion of lower symmetry was looked for, except any that an order of spins or orbitals brings, so the crystal may be unstable against one.", "The hull is built from a list of measured and predicted phases of these elements, in the same method. Most of those were relaxed by a learned potential and then loosely by DFT, which in a few left the potential's cell as it was.", "In our tests the cohesive energies of 22 transition metals missed by 0.4 eV per atom on average, and a compound carries its elements' errors in proportion.", "The density takes Tc's mass number as 98.", "A label such as Br1 counts that element's sites, in the structure's order.", "The formation energy is relative to bcc Cs, hcp Tc, O₂ molecules and solid Br₂.", "Our list of phases has no other structure of this formula, so none was compared.", "Technetium has no stable isotope, so this crystal is radioactive."], "caution": "Some of these results are doubtful; see the notes after them.", "values": {"formation_energy_eV_per_atom": -1.369, "energy_above_hull_meV_per_atom": 87, "cohesive_energy_eV_per_atom": 3.42, "band_gap_eV": 0.79, "gap_is_direct": true, "least_direct_gap_eV": 0.79, "density_g_per_cm3": 4.45, "volume_Å3_per_atom": 32.33, "magnetic_order": "none", "dimensions_of_bonding": 3, "is_polar": true, "nearest_neighbours_Å": {"Tc–O": 1.65, "Tc–Br": 2.54, "Cs–Br": 3.7}, "neighbours": {"Cs": "10 Br (8 at 3.70 and 2 at 3.77 Å) and 2 O at 3.82 Å [CsBr₁₀O₂ cuboctahedron]", "Tc": "1 O at 1.65 Å and 5 Br (4 at 2.54 and 1 at 2.70 Å) [TcOBr₅ octahedron, uneven bonds, angles 84 to 96°]", "O": "1 Tc at 1.65 Å and 4 Cs at 3.82 Å", "Br1": "1 Tc at 2.70 Å and 4 Cs at 3.77 Å", "Br2": "1 Tc at 2.54 Å and 4 Cs at 3.70 Å"}, "lowest_mixture_of_other_formulas": [{"formula": "Cs2TcBr6", "space_group": "Fm-3m", "share_of_atoms": 0.75, "formation_energy_eV_per_atom": -1.366, "structure_is_by_analogy": true}, {"formula": "CsTcO4", "space_group": "Pnma", "share_of_atoms": 0.167, "formation_energy_eV_per_atom": -1.88, "structure_is_from": "the Materials Project"}, {"formula": "CsBr3", "space_group": "Pnma", "share_of_atoms": 0.056, "formation_energy_eV_per_atom": -1.102, "structure_is_from": "the Materials Project"}, {"formula": "CsBr", "space_group": "Pm-3m", "share_of_atoms": 0.028, "formation_energy_eV_per_atom": -2.06, "structure_is_from": "the Materials Project"}], "energy_above_that_mixture_meV_per_atom": 87}, "structure": {"cell": {"a": 7.528, "c": 10.268}, "sites": [["Cs", "4b", 0, 0.5, 0], ["Tc", "2a", 0, 0, 0.2254], ["O", "2a", 0, 0, 0.0648], ["Br", "2a", 0, 0, 0.4887], ["Br", "8c", 0.2372, 0.2372, 0.2497]], "relaxed_in": "r²SCAN+rVV10", "before_relaxation": {"source": "a calculated one from the Alexandria database", "space_group": "I4mm", "cell": {"a": 7.919, "c": 10.518}, "sites": [["Cs", "4b", 0, 0.5, 0], ["Tc", "2a", 0, 0, 0.2287], ["O", "2a", 0, 0, 0.0689], ["Br", "2a", 0, 0, 0.4834], ["Br", "8c", 0.2283, 0.2283, 0.2497]]}}, "notes_on_the_results": {"notes": ["No moments survive from a start with parallel spins.", "The band gap is direct, at the zone-boundary point k = (0.5, 0.5, 0). Here k is in the reciprocal axes of the conventional cell.", "At its size, the gap in r²SCAN+rVV10 is typically 20 to 40% too narrow, by our tests, and can be under half the real one."], "on_the_method": {"known_error": "On compounds with a large volume per atom in our tests, it missed measured formation enthalpies by 0.06 eV per atom and volumes by 1.7% on average. Its competing phases and elements may have used any of our builds. Put on one zero, their energies agreed within 0.13 meV per atom in nine of ten, but about one magnetic run in fifty ended in another state."}}, "run_times": {"relaxation_and_ground_state": ["The learned potential PET-MAD, first guess at the structure, which DFT may not use (9 atoms): 12 s on 4 vCPUs (AMD EPYC).", "r²SCAN+rVV10 single point, 3 runs (9 atoms): from 15 s (5×5×5 k-mesh) to 19 s (128 k-points) on 4 vCPUs (Intel Xeon), summing to 52 s.", "r²SCAN+rVV10 relaxation (9 atoms, 75 k-points, 7 steps): 24 s on 4 vCPUs (Intel Xeon).", "r²SCAN+rVV10 single point with band energies (9 atoms, 75 k-points, bands at 57 k-points): 10 s on 16 vCPUs (Intel Xeon).", "r²SCAN+rVV10 single point with band energies (9 atoms, 75 k-points, bands at 4 k-points): 14 s on 4 vCPUs (Intel Xeon).", "Together these used 9.5 vCPU-minutes."]}}